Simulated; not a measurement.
{"property": "local vibrational modes of a defect", "host": "bulk 2H-MoS₂", "formula": "MoS2", "defect": "O on a site of S paired with Se on a site of S", "symbol": "O_S–Se_S", "charge": "0", "space_group_of_the_host": "P6_3/mmc", "series": ["Local modes of O on a site of S paired with another defect, in bulk 2H-MoS₂", "Local modes of O_S–Se_S in bulk 2H-MoS₂, by charge", "Local modes of O_S–Se_S(0) across hosts"], "method": "Every value is calculated by DFT, and not measured, in the plane-wave PAW program VASP 6.6.1, and is in the meta-GGA r²SCAN unless it's under another method's name. The cell has 72 sites, on the measured lattice (Physical Review B 65, 0921051, 2002), with one mean-value k-point, a cutoff of 500 eV and the PAW files Mo_sv_GW, O_GW_new, S_GW and Se_GW. Each run began with a rough one in PBEsol. The form and spin that it starts from were the lowest at this charge in HSE06, in a search of many sites, shapes and spins in our DFT code, on an earlier build, in which this charge is stable for some Fermi levels. That leaves out states whose carrier spreads into the host's bands. Such a search misses a lower form in about 4% of cases. r²SCAN relaxed that start, and moved the light atom (O#1) by ±0.02 Å along three axes. The other force constants began as the perfect supercell's in r²SCAN, with guessed springs for new bonds. Those that a local mode needs were then calculated, by further moves along it, until at least 95% of it lay along calculated moves. That analysis is by our own code. To compare methods, the screened hybrid HSE06 and the GGAs PBEsol and RPBE were each set to relax the defect in that cell, and to move it there along the highest of those modes, up to three (only the highest of a degenerate set), allowing for a small change in their shape. All keep that one lattice. Each method's own would change its values. There is no dispersion term, spin–orbit coupling, temperature or zero-point expansion of the lattice.", "lab_check": "For modes of heavier atoms, r²SCAN passed a check against 45 measured lines in semiconductors, with none in an oxide. It found no mode for one. Its harmonic values of the rest were 2.0% off on average and 9% at worst, and its changes between defects in one host were 8% off, with the right sign in 269 of the 270 that were over 3%. HSE06 was about 2% off, and PBEsol and RPBE 3 to 4% too low. Over both H and heavier atoms, 45 isotope shifts were 4.6% off. Most of the measured lines were read in abstracts, reviews and tables, and no mode in a gap of the host's bands was among them.", "known_error": "In 95 defects in oxides, nitrides and other crystals with wide gaps, a cell of about twice this size changed local modes by 0.5% on average and 2.6% at most, but for one that relaxed otherwise. A 2×2×2 k-mesh changed those of about 120 defects by 0.2% on average and 3% at most. Harder PAW files at 950 eV changed 115 defects' modes by 0.5% on average and 7% at most. Moving every atom changed three defects' by at most 0.2%. A mode near a band's edge can count as local in one cell and not in another, and one can be missed if it's weakly localised, above all in a gap, or if it lies mostly on a displaced neighbour. Under 1,000 cm⁻¹ HSE06's values, which come from its forces, are now and then rough. ", "definitions": "A local mode here lies outside the perfect crystal's phonon bands (over 1% above their top, or in a gap and 2.5% clear of them), and has at least 30% of its kinetic energy on the light atoms and their neighbours. The defect's other atoms may have modes of their own, which are given apart, and only where they were calculated and lie over 2% above the bands. The point group is that of the atoms within about 3 Å of the defect, to 0.05 Å. Modes that it makes degenerate are given as one, at their mean, since the cell's shape and its k-points can split them, and can lower the point group too. Wavenumbers are harmonic unless they're called anharmonic, and are for each element's commonest isotope. Whether a mode shows in infrared absorption or Raman scattering isn't calculated. A light atom's force constants and own wavenumbers are with every other atom held, along its three principal axes, and aren't lines of a spectrum. Its quartiles are those of the wavenumbers among which its kinetic energy along that axis is shared once all atoms move. Inside the host's bands these are rough, since they rest mostly on the perfect crystal's force constants, and are no sharp lines. A small v is a vacancy.", "structure_in_r²SCAN": {"shape": "One O lies 0.51 Å from a 3-fold site of S, with 3 Mo at 2.06 to 2.07 Å. One Se lies on a 3-fold site of S, with 3 Mo at 2.51 to 2.54 Å, 5 S at 3.12 to 3.22 Å and 1 O at 3.19 Å. Those two atoms are 3.19 Å apart.", "point_group": "C1", "atoms_Å": {"O#1": "0.000 0.000 0.000", "Mo#2": "1.512 0.876 1.089", "Mo#3": "-1.516 0.885 1.078", "Mo#4": "-0.012 -1.758 1.086", "Se#5": "-3.119 0.004 -0.660", "S#6": "-3.175 0.011 2.563", "Mo#7": "-3.170 -1.845 1.040"}, "largest_force_left_eV/Å": 0.007}, "electrons_in_r²SCAN": {"net_spin_μB": 0, "least_gap_within_one_spin_at_the_k_point_eV": 1.43, "energies_of_other_net_spins_above_it_unrelaxed_eV": {"2 μB": 1.38}}, "top_of_the_host's_phonon_bands_in_r²SCAN": "476 cm⁻¹, from the force constants of a perfect cell of 120 sites. Those lack the long-range field of the longest longitudinal optical waves, which may lie higher, or in a gap. Without that field a gap among the optical bands can also close, and a mode in it then isn't listed.", "local_modes": [{"r²SCAN_wavenumber_cm⁻¹": 555, "degeneracy": 1, "lies": "17% above the host's phonon bands", "shares_of_its_kinetic_energy": {"O#1": 0.84, "Mo#2": 0.03, "Mo#3": 0.03, "Mo#4": 0.03}, "moves_for_a_longest_of_1": {"O#1": "0.00 -0.04 -1.00", "Mo#2": "0.04 0.03 0.06", "Mo#3": "-0.05 0.03 0.06", "Mo#4": "0.00 -0.05 0.06"}, "changes_of_bonds_with_those_moves": {"O#1–Mo#2": 0.62, "O#1–Mo#3": 0.61, "O#1–Mo#4": 0.56}, "direction_of_O#1's_move": "2° from the c axis", "isotopes_in_r²SCAN": [{"change": "¹⁸O in place of ¹⁶O at O#1", "wavenumber_cm⁻¹": 529, "shift_cm⁻¹": -26.2}], "by_method_cm⁻¹": {"r²SCAN": 555, "HSE06": 567, "PBEsol": 542, "RPBE": 533}, "methods'_range_as_%_of_their_mean": 6.2}, {"r²SCAN_wavenumber_cm⁻¹": 495, "degeneracy": 1, "lies": "4% above the host's phonon bands, but so near them that the longest longitudinal optical waves, which the cell lacks, may reach it", "shares_of_its_kinetic_energy": {"O#1": 0.87, "Mo#3": 0.04, "Mo#2": 0.04, "Mo#4": 0.02}, "moves_for_a_longest_of_1": {"O#1": "1.00 -0.04 0.00", "Mo#2": "-0.08 0.00 -0.04", "Mo#3": "-0.08 0.01 0.04", "Mo#4": "-0.07 0.00 0.00"}, "changes_of_bonds_with_those_moves": {"O#1–Mo#2": -0.8, "O#1–Mo#3": 0.84}, "direction_of_O#1's_move": "90° from the c axis", "isotopes_in_r²SCAN": [{"change": "¹⁸O in place of ¹⁶O at O#1", "no_value": "It then mixes with other modes, or no longer counts as local."}], "by_method_cm⁻¹": {"r²SCAN": 495, "HSE06": 505, "PBEsol": 489, "RPBE": 478}, "methods'_range_as_%_of_their_mean": 5.5}, {"r²SCAN_wavenumber_cm⁻¹": 485, "degeneracy": 1, "lies": "2% above the host's phonon bands, but so near them that the longest longitudinal optical waves, which the cell lacks, may reach it", "shares_of_its_kinetic_energy": {"O#1": 0.86, "Mo#4": 0.05, "Mo#2": 0.03, "Mo#3": 0.03}, "moves_for_a_longest_of_1": {"O#1": "0.04 1.00 -0.03", "Mo#2": "-0.01 -0.07 -0.02", "Mo#3": "0.01 -0.07 -0.02", "Mo#4": "0.00 -0.09 0.05"}, "changes_of_bonds_with_those_moves": {"O#1–Mo#2": -0.49, "O#1–Mo#3": -0.43, "O#1–Mo#4": 0.96}, "direction_of_O#1's_move": "88° from the c axis", "isotopes_in_r²SCAN": [{"change": "¹⁸O in place of ¹⁶O at O#1", "no_value": "It then mixes with other modes, or no longer counts as local."}], "by_method_cm⁻¹": {"r²SCAN": 485, "HSE06": 495, "PBEsol": 479, "RPBE": 467}, "methods'_range_as_%_of_their_mean": 5.6}, {"r²SCAN_wavenumber_cm⁻¹": 252, "degeneracy": 1, "lies": "in the gap between the host's phonon bands, from 241 to 287 cm⁻¹", "motion": "It's mostly a motion of other atoms, with under a tenth of its kinetic energy on O#1.", "shares_of_its_kinetic_energy": {"Mo#3": 0.19, "Mo#2": 0.13, "Se#5": 0.12, "S#6": 0.08, "Mo#7": 0.07, "Mo#4": 0.02}, "moves_for_a_longest_of_1": {"O#1": "0.04 0.07 0.29", "Mo#2": "0.71 0.16 0.06", "Mo#3": "-0.87 0.01 -0.19", "Mo#4": "0.08 -0.30 -0.01", "Se#5": "0.48 0.51 -0.30", "S#6": "-0.76 -0.64 0.09", "Mo#7": "0.08 -0.49 0.24"}, "changes_of_bonds_with_those_moves": {"O#1–Mo#2": 0.41, "O#1–Mo#3": 0.4, "O#1–Mo#4": 0.16}}], "light_atoms_in_r²SCAN": [{"atom": "O#1", "neighbours_Å": {"Mo#2": 2.059, "Mo#3": 2.06, "Mo#4": 2.067}, "principal_axes": [{"axis": "0.00 0.05 1.00", "force_constant_eV/Å²": 16.1, "own_wavenumber_cm⁻¹": 523, "quartiles_cm⁻¹": [560, 560, 560]}, {"axis": "1.00 -0.04 0.00", "force_constant_eV/Å²": 13.2, "own_wavenumber_cm⁻¹": 473, "quartiles_cm⁻¹": [500, 500, 500]}, {"axis": "0.04 1.00 -0.05", "force_constant_eV/Å²": 12.6, "own_wavenumber_cm⁻¹": 463, "quartiles_cm⁻¹": [480, 480, 480]}]}], "bonds_by_method_Å": {"mean from O#1 to Mo#2, Mo#3 and Mo#4": {"r²SCAN": 2.062, "HSE06": 2.052, "PBEsol": 2.058, "RPBE": 2.078}}, "host_crystal": {"primitive_cell_Å": ["3.1690 0.0000 0.0000", "-1.5845 2.7444 0.0000", "0.0000 0.0000 12.3240"], "supercell_matrices": {"72 sites": [[2, 4, 0], [2, -2, 0], [-1, 0, -1]]}}, "run_times": ["r²SCAN relaxation, force constants and local modes, in VASP, in the small cell (72 atoms): 2,567 s on 16 vCPUs (AMD EPYC).", "HSE06 relaxation and displacements, in VASP, in the small cell (72 atoms): 6,127 s on 32 vCPUs (AMD EPYC).", "PBEsol relaxation and displacements, in VASP, in the small cell (72 atoms): 486 s on 16 vCPUs (AMD EPYC).", "RPBE relaxation and displacements, in VASP, in the small cell (72 atoms): 895 s on 16 vCPUs (AMD EPYC).", "r²SCAN single point at another spin, in VASP, in the small cell (72 atoms): 455 s on 16 vCPUs (AMD EPYC)."]}